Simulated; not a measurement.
{"formula": "WMoCo", "space_group": "Fddd", "property": "relaxed structure and formation energy", "method": {"name": "r²SCAN", "program": "dft", "known_error": "On alloys and other crystals with few anions or none in our tests, it missed measured formation enthalpies by 0.05 eV per atom and volumes by 1.5% on average. Its competing phases and elements may have used any of our builds. Put on one zero, their energies agreed within 0.13 meV per atom in nine of ten, but about one magnetic run in fifty ended in another state."}, "notes": ["A learned potential took the relaxation's first steps, and DFT finished it. No distortion of lower symmetry was looked for, except any that an order of spins or orbitals brings, so the crystal may be unstable against one.", "The values with spin–orbit coupling rest on a further run, with no atom moved. All the others leave it out.", "The hull is built from a list of measured and predicted phases of these elements, in the same method. Most of those were relaxed by a learned potential and then loosely by DFT, which in a few left the potential's cell as it was.", "In our tests the cohesive energies of 22 transition metals missed by 0.4 eV per atom on average, and a compound carries its elements' errors in proportion.", "The states at the Fermi level are averaged over about 0.1 eV.", "The formation energy is relative to bcc W, bcc Mo and ferromagnetic fcc Co (lower in r²SCAN than its usual form).", "Our list of phases has no other structure of this formula, so none was compared.", "r²SCAN puts the magnetic metals Cr, Fe and Co too low in energy beside many of their compounds, so one that has been made can seem unstable, most of all where that element is among its competing phases. In our tests, the formation energies of CoSb, Co₂P, Zr₂Co, HfCo₂, FeGe, FeSi and Cr₃Si lay about 0.1 to 0.2 eV per atom above measured ones, but those of Pt's alloys with Cr or Fe (CrPt₃, FePt, FePt₃ and Fe₃Pt) lay about as far below."], "structure": {"origin_choice": 2, "cell": {"a": 4.852, "b": 8.286, "c": 16.6}, "sites": [["W", "16f", 0.125, 0.2965, 0.125], ["Mo", "16g", 0.125, 0.125, 0.5468], ["Co", "16g", 0.125, 0.125, 0.0014]], "relaxed_in": "r²SCAN", "before_relaxation": {"source": "a calculated one from the Alexandria database", "space_group": "Fddd", "origin_choice": 2, "cell": {"a": 4.882, "b": 8.335, "c": 16.741}, "sites": [["W", "16f", 0.125, 0.2965, 0.125], ["Mo", "16g", 0.125, 0.125, 0.547], ["Co", "16g", 0.125, 0.125, 0.0014]]}}, "values": {"formation_energy_eV_per_atom": 0.114, "energy_above_hull_meV_per_atom": 119, "cohesive_energy_eV_per_atom": 5.99, "band_gap_eV": 0.0, "states_at_fermi_level_per_eV_per_atom": 0.68, "unenhanced_sommerfeld_coefficient_mJ_per_K2_per_mol_of_atoms": 1.59, "density_g_per_cm3": 13.49, "volume_Å3_per_atom": 13.9, "magnetic_order": "none", "formation_energy_with_spin_orbit_eV_per_atom": 0.12, "band_gap_with_spin_orbit_eV": 0.0, "states_at_fermi_level_with_spin_orbit_per_eV_per_atom": 0.69, "dimensions_of_bonding": 3, "is_polar": false, "nearest_neighbours_Å": {"Co–Co": 2.4, "W–Co": 2.5, "Mo–Co": 2.53}, "neighbours": {"W": "4 Co (2 at 2.50 and 2 at 2.51 Å), 3 W (2 at 2.75 and 1 at 2.84 Å) and 8 Mo (2 at 3.02, 4 at 3.10 and 2 at 3.17 Å)", "Mo": "4 Co (2 at 2.53 and 2 at 2.54 Å), 3 Mo (1 at 2.60 and 2 at 2.86 Å) and 8 W (2 at 3.02, 4 at 3.10 and 2 at 3.17 Å)", "Co": "2 Co at 2.40 Å, 4 W (2 at 2.50 and 2 at 2.51 Å) and 4 Mo (2 at 2.53 and 2 at 2.54 Å)"}, "lowest_mixture_of_other_formulas": [{"formula": "WMo", "space_group": "Pm-3m", "share_of_atoms": 0.667, "formation_energy_eV_per_atom": -0.008, "structure_is_from": "OQMD"}, {"formula": "Co", "share_of_atoms": 0.333}], "energy_above_that_mixture_meV_per_atom": 119}, "notes_on_the_results": {"notes": ["No lower state came from starting with parallel or opposed spins."]}, "run_times": {"relaxation_and_ground_state": ["The learned potential PET-OMat, first guess at the structure, which DFT may not use (12 atoms): 11 s on 4 vCPUs (AMD EPYC).", "r²SCAN single point, 3 runs (12 atoms): from 9 s (256 k-points, light settings) to 18 s (480 k-points) on 4 vCPUs, summing to 44 s.", "r²SCAN single point, 8 runs (spin-polarised, light settings): from 8 s (12 atoms, 256 k-points) to 39 s (24 atoms, 128 k-points) on 16 vCPUs (AMD EPYC), summing to 2.6 min.", "r²SCAN relaxation (12 atoms, 256 k-points, 6 steps): 12 s on 16 vCPUs (Intel Xeon).", "r²SCAN single point with band energies (12 atoms, 256 k-points, bands at 229 k-points): 13 s on 16 vCPUs (AMD EPYC).", "r²SCAN single point with density of states (12 atoms, 135 k-points, 1,080-point k-mesh for the density of states): 11 s on 16 vCPUs (AMD EPYC).", "r²SCAN+SOC single point with density of states (12 atoms, 135 k-points, 1,080-point k-mesh for the density of states): 28 s on 16 vCPUs (AMD EPYC).", "Together these used 62 vCPU-minutes."]}}